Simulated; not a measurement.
{"formula": "In4Te3", "space_group": "Pnnm", "property": "the gap in a hybrid whose share of exact exchange follows the crystal's screening", "method": {"name": "a dielectric-dependent hybrid, starting from the crystal as relaxed in r²SCAN+rVV10", "program": "dft", "run_in": "DD-r²SCANH", "by_quantity": ["band gap: DD-r²SCANH; without spin–orbit coupling, which may invert its bands"], "in_general": "DD-r²SCANH is r²SCAN with a share 1/ε∞ of exact exchange at every range. Elements beyond Ni bring spin–orbit coupling, except beside some lanthanides. Zero-point motion, narrowing wide gaps by up to 1 eV, is omitted. Allowing for both, over 39 solids (Riemelmoser et al., 2026, Nat. Commun. 17, 8323) its mean error was 0.1 eV for gaps under 4.5 eV and 0.4 above. HSE06 rivals it only below 2 eV. The DFT code gives the permittivity and the levels, and our own scripts find the band edges among them.", "caveats": ["This hybrid has no fitted number, but its authors chose r²SCAN as its base by agreement with measured band gaps, and this crystal may have been among those compared."]}, "caution": "Some of these results are doubtful; see the notes after them.", "values": {"band_gap_by_DD-r²SCANH_in_eV": null, "excess_of_the_least_direct_gap_over_the_band_gap_by_DD-r²SCANH_in_eV": null, "electronic_permittivity_by_r²SCAN": 17.01}, "structure": {"cell": {"a": 12.838, "b": 15.713, "c": 4.454}, "sites": [["In", "4g", 0.0257, 0.1852, 0], ["In", "4g", 0.1063, 0.4292, 0], ["In", "4g", 0.1456, 0.0375, 0], ["In", "4g", 0.1554, 0.7145, 0], ["Te", "4g", 0.3525, 0.4241, 0], ["Te", "4g", 0.3598, 0.0961, 0], ["Te", "4g", 0.3628, 0.7758, 0]], "relaxed_in": "r²SCAN+rVV10", "starting_structure": "a measured one from the Crystallography Open Database"}, "notes_on_the_results": {"notes": ["The DFT code calculated the crystal as relaxed in r²SCAN+rVV10, with no atom moved, in the dielectric-dependent hybrid DD-r²SCANH, which here is r²SCAN with 5.9% exact exchange at every range.", "That share is the inverse of the electronic permittivity, which by perturbation theory in r²SCAN is 17.0, the mean of the principal values 15.6, 16.2 and 19.2.", "Band gap in DD-r²SCANH, without spin–orbit coupling: 0.52 eV, direct, at Γ.", "The gap with the coupling isn't given. With the coupling, r²SCAN's gap is 0.31 eV, but it may be one between inverted bands, which this hybrid would misjudge. In an ordinary gap the coupling makes about the same change in r²SCAN and in the hybrid, and that couldn't be shown here."], "on_the_method": {"caveats": ["The gap with the coupling isn't given. With the coupling, r²SCAN's gap is 0.31 eV, but it may be one between inverted bands, which this hybrid would misjudge."]}}, "run_times": {"this_calculation": ["r²SCAN DFPT permittivity and Born charges with their ground state (28 atoms, 60 k-points, further k-points of its own for the field's response): 7.4 min on 16 vCPUs (AMD EPYC).", "r²SCAN-based global hybrid single point (28 atoms, 10 k-points): 2.4 min on 32 vCPUs (Intel Xeon).", "r²SCAN-based global hybrid single point with band energies (28 atoms, 10 k-points, bands at 5 k-points): 4.4 min on 32 vCPUs (Intel Xeon).", "r²SCAN+SOC single point with band energies (28 atoms, 12 k-points, with a search for the band edges over many further k-points): 4 s on one H100 GPU.", "Together these used 5.6 vCPU-hours and 4 s of an H100."]}}